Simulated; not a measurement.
{"formula": "Ba2TiS4", "space_group": "Pnma", "property": "refractive index and optical absorption", "method": {"name": "r²SCAN+rVV10 by independent particles, moved to HSE06's gap, without excitons, local fields, phonons or spin–orbit coupling", "program": "dft", "known_error": "In our tests on 54 crystals with direct gaps over 1.2 eV, it missed the refractive index measured below the gap by 3% on average, while Abbe numbers were about a quarter too high, and absorption near the edge was often only half the measured."}, "notes": ["The onsets share the error of HSE06's gap. In our tests on 150 semiconductors to which it gave 1 to 4 eV, HSE06 missed the measured gap by 0.3 eV on average, and was up to about 1 eV too narrow in ionic ones.", "The remaining notes are on the crystal's structure and ground state.", "The gap in r²SCAN+rVV10 is typically 20 to 30% too narrow, by our tests."], "caution": "The crystal's structure or ground state is in some doubt; see the notes after the results.", "values": {"refractive_index_at_long_wavelengths": 2.36, "electronic_permittivity": 5.55, "refractive_index_at_589_nm": 2.52, "refractive_index_at_589_nm_by_polarisation": {"along a": 2.54, "along b": 2.55, "along c": 2.48}, "birefringence_at_long_wavelengths": 0.06, "birefringence_at_589_nm": 0.073, "abbe_number": 9.8, "onset_of_direct_absorption_at_1_per_μm_eV": 3.21, "onset_above_band_gap_eV": 0.25, "onset_of_direct_absorption_at_10_per_μm_eV": 3.38, "direct_absorption_at_589_nm_per_μm": 0, "efficiency_of_an_ideal_solar_cell_0.5_μm_thick_by_direct_absorption_percent": 2.7}, "structure": {"cell": {"a": 9.083, "b": 6.815, "c": 12.329}, "sites": [["Ba", "4c", 0.0246, 0.25, 0.1734], ["Ba", "4c", 0.367, 0.25, 0.9168], ["Ti", "4c", 0.2721, 0.25, 0.5737], ["S", "4c", 0.0187, 0.25, 0.9067], ["S", "4c", 0.1927, 0.25, 0.4009], ["S", "8d", 0.1672, 0.5096, 0.6503]], "relaxed_in": "r²SCAN+rVV10", "starting_structure": "a measured one from the Crystallography Open Database"}, "ground_state": {"method": "r²SCAN+rVV10", "program": "dft", "energy_above_hull_meV_per_atom": 0, "magnetic_order": "none"}, "notes_on_the_results": {"notes": ["Every transition is moved up by 0.56 eV, which makes the least direct gap 2.95 eV, as in HSE06. That is also its band gap.", "The transition across r²SCAN+rVV10's least direct gap, at Γ, is forbidden or nearly so: its Kane energy 2|p|²/m is under 0.01 eV. The first transition at that point whose mean Kane energy is 1 eV or more lies 0.44 eV higher.", "The polarisations' onsets lie close together: their spread, from where one reaches 1 per μm to where all do, is 0.07 eV.", "Up to 10 eV, the mean ε₂, smoothed, has a peak of 7.0 at 4.2 eV.", "Sunlight (AM1.5G) offers 2.1 mA/cm² above the band gap of 2.95 eV, of which a film 500 nm thick on a mirror, with no reflection at its front, absorbs 1.1. With only the radiative loss of a perfect absorber with that gap, a film's efficiency would be 2.7%.", "The remaining notes are on the crystal's structure and ground state.", "Learned potentials relaxed some other structures of this formula and put them higher, and DFT didn't calculate them, so one may still be lower."]}, "run_times": {"this_property": ["HSE06 single point with band energies (28 atoms, 18 k-points, bands at 1 k-point): 36 s on 32 vCPUs (AMD EPYC).", "r²SCAN+rVV10 single point with independent-particle optics, 2 runs (28 atoms, 24 k-points): 28 s (1 k-point for the optics, 111 empty bands) and 11 min (196 empty bands) on 16 vCPUs (AMD EPYC).", "Together these used 3.4 vCPU-hours."]}}